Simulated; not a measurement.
{"formula": "Na10Be4Si4O17", "space_group": "P-43m", "property": "piezoelectric response", "method": {"name": "r²SCAN, from the Berry phases and stresses of strained cells, the Born charges and the vibrations at Γ, at 0 K", "program": "dft", "known_error": "In our tests of r²SCAN on three crystals like wurtzite, d₃₃ was 2 to 20% from the measured one, and a soft crystal's coefficients, or those whose electrons' and atoms' parts largely cancel, can be much further off."}, "notes": ["The coefficients are the independent ones of one domain, in Voigt's notation, with x along a and y in the plane of a and b. e is for a held strain, and d for a free crystal. Both change sign in the inverted crystal.", "The remaining notes are on the crystal's structure and ground state.", "The gap in r²SCAN is typically 20 to 30% too narrow, by our tests."], "structure": {"cell": {"a": 7.254}, "sites": [["Na", "3c", 0, 0.5, 0.5], ["Na", "3d", 0.5, 0, 0], ["Na", "4e", 0.3403, 0.3403, 0.3403], ["Be", "4e", 0.1331, 0.1331, 0.1331], ["Si", "4e", 0.7794, 0.7794, 0.7794], ["O", "1a", 0, 0, 0], ["O", "4e", 0.6526, 0.6526, 0.6526], ["O", "12i", 0.2612, 0.2612, 0.0001]], "relaxed_in": "r²SCAN", "starting_structure": "a calculated one from the Materials Project"}, "values": {"largest_longitudinal_e_C_per_m2": 0.31, "largest_longitudinal_d_pC_per_N": 4.3, "largest_shear_d_pC_per_N": 7.5, "size_of_hydrostatic_d_pC_per_N": 0.0, "largest_longitudinal_g_mV_m_per_N": 61.9, "largest_thickness_coupling_k2_percent": 1.1, "largest_shear_thickness_coupling_k2_percent": 2.9, "largest_clamped_film_e31f_C_per_m2": 0.33, "largest_harvesting_figure_GPa": 1.6, "e_C_per_m2": {"e14": 0.27}, "d_pC_per_N": {"d14": 7.5}, "elastic_constants_GPa": {"C11": 135, "C12": 46.3, "C44": 36.1}}, "ground_state": {"method": "r²SCAN", "program": "dft", "energy_above_hull_meV_per_atom": 3, "magnetic_order": "none"}, "notes_on_the_results": {"notes": ["The longitudinal e is largest in size along [111], at +0.31 C/m². Of that, +0.13 comes from the electrons with the atoms held, and +0.18 from the atoms' shifts, to which the vibration at 96 cm⁻¹ (92% Na, by kinetic energy) gives +0.24.", "A plate's most nearly longitudinal thickness vibration has a coupling k² of up to 1.1%, with the plate's normal along [111]. Along it, the static permittivity with the cell held is 7.6, and the stiffness against stretching is 124 GPa. A shear thickness vibration's k² is up to 2.9%, with the normal along [110]. Its motion is along (x, y, z) = (0.00, 0.00, 1.00), with an e of 0.27 C/m² in size and a stiffness at zero field of 36.1 GPa. The static permittivity along that normal is 7.6.", "In a film that its substrate holds in the plane, the transverse coefficient e₃₁,f, which is the charge on its faces for a stretch in the plane, is up to 0.33 C/m² in size, with the film's normal along (x, y, z) = (0.42, 0.42, 0.80). With that normal, e₃₁,f is −0.33 C/m² for a stretch along (x, y, z) = (0.71, −0.71, 0.00), against −0.11 for one across that. Of the −0.33, −0.14 comes from the electrons with the atoms held, and −0.19 from the atoms' shifts, to which the vibration at 96 cm⁻¹ (92% Na, by kinetic energy) gives −0.25. The harvesting figure e₃₁,f²/ε is up to 1.6 GPa, with the normal along (x, y, z) = (0.42, 0.42, 0.80), where the film's relative permittivity is 7.7.", "In size, the largest longitudinal d is 4.3 pC/N, along [111]. The largest voltage coefficient g of a plate with electrodes on its faces, which is d over the free crystal's permittivity, both along its normal, is 61.9 mV m/N, along [111]. The largest shear coefficient of any cut is 7.5 pC/N in size, with the field along [001], and the shear in the plane normal to the field. The crystal isn't polar, so an equal pressure on all sides gives no polarisation."]}, "run_times": {"this_property": ["r²SCAN DFPT Γ-point phonons, permittivity and Born charges with their ground state (35 atoms, 32 k-points, further k-points of its own for the field's response): 48 s on 16 vCPUs (AMD EPYC).", "r²SCAN single point with Berry-phase polarisation, 3 runs (35 atoms, 4×4×4 k-mesh): 46 to 81 s each on 4 vCPUs (Intel Xeon), summing to 3.4 min.", "Together these used 26 vCPU-minutes."]}}